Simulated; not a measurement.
{"formula": "PtAuF6", "space_group": "P-1", "property": "refractive index and optical absorption", "method": {"name": "r²SCAN by independent particles, moved to HSE06's gap, without excitons, local fields, phonons or spin–orbit coupling", "program": "dft", "known_error": "We have no test on magnets, and in our tests on 54 other crystals with direct gaps over 1.2 eV, it missed the refractive index measured below the gap by 3% on average."}, "notes": ["Spin–orbit coupling, which is left out, narrows the band gap by an estimated 0.08 eV, and may move the onsets by as much.", "The onsets share the error of HSE06's gap. We have no test on such magnets, and in our tests on 44 magnetic insulators of 3d metals HSE06 missed the measured gap by 0.7 eV on average.", "Coordinates of k are in the reciprocal axes of the conventional cell.", "The remaining notes are on the crystal's structure and ground state.", "r²SCAN can choose the wrong magnetic order, or give one to a crystal that really has none."], "caution": "Some of these results are doubtful; see the notes after them.", "structure": {"cell": {"a": 5.011, "b": 5.07, "c": 10.28, "alpha": 79.25, "beta": 79.75, "gamma": 61.1}, "sites": [["Pt", "2i", 0.163, 0.3064, 0.2494], ["Au", "1a", 0, 0, 0], ["Au", "1h", 0.5, 0.5, 0.5], ["F", "2i", 0.1183, 0.6509, 0.8711], ["F", "2i", 0.105, 0.9856, 0.358], ["F", "2i", 0.1724, 0.4081, 0.6345], ["F", "2i", 0.2374, 0.6353, 0.1404], ["F", "2i", 0.4581, 0.2441, 0.3679], ["F", "2i", 0.5139, 0.9655, 0.8637]], "relaxed_in": "r²SCAN", "starting_structure": "a guess, made by putting other elements into another crystal's structure, and relaxing or resizing it with learned potentials"}, "values": {"refractive_index_at_long_wavelengths": 1.93, "electronic_permittivity": 3.73, "refractive_index_at_589_nm": 2.04, "refractive_index_at_589_nm_by_polarisation": {"at 56° from a": 1.93, "at 37° from b": 2.03, "at 14° from c": 2.16}, "birefringence_at_long_wavelengths": 0.163, "birefringence_at_589_nm": 0.224, "abbe_number": null, "onset_of_direct_absorption_at_1_per_μm_eV": 2.77, "onset_above_band_gap_eV": 0.3, "onset_of_direct_absorption_at_10_per_μm_eV": 3.11, "direct_absorption_at_589_nm_per_μm": 0, "efficiency_of_an_ideal_solar_cell_0.5_μm_thick_by_direct_absorption_percent": 6.7}, "ground_state": {"method": "r²SCAN", "program": "dft", "energy_above_hull_meV_per_atom": 0, "magnetic_order": "ferromagnetic", "kind_of_order_is_decided_in_this_method": false}, "notes_on_the_results": {"notes": ["Every transition is moved up by 1.54 eV, which makes the least direct gap 2.75 eV, as in HSE06. The band gap in HSE06 is 2.47 eV, and without a phonon or the flip of a spin nothing is absorbed between the two.", "The transition across r²SCAN's least direct gap, at a point near k = (0.21, 0.2, 0.5), is forbidden or nearly so: its Kane energy 2|p|²/m is under 0.01 eV. No transition at that point up to 3.0 eV higher has a mean Kane energy of 1 eV.", "The polarisations' onsets lie close together: their spread, from where one reaches 1 per μm to where all do, is 0.07 eV.", "Up to 10 eV, the mean ε₂, smoothed, has 5 peaks, of which the lowest in energy and the most prominent are 2.4 at 3.4 eV, 2.6 at 4.7 eV, 2.6 at 5.8 eV and 3.9 at 8.5 eV.", "The mean index rises by 0.1350 from 656 to 486 nm, for an Abbe number of 7.7, which doesn't count, since the crystal absorbs at or near those wavelengths.", "Sunlight (AM1.5G) offers 6.6 mA/cm² above the band gap of 2.47 eV, of which a film 500 nm thick on a mirror, with no reflection at its front, absorbs 3.4 by direct transitions. With only the radiative loss of a perfect absorber with that gap, a film's efficiency would be 6.7%. That is as uncertain as the absorption near the edge.", "The shift exceeds the gap that it corrects, so the strength of the absorption near the edge is uncertain. Where that absorption is strong, the index is uncertain too, even at long wavelengths. In a magnet one shift for all transitions is crude, and those within an ion's own shell, which colour many such crystals, are missing. If p, d or f levels of Pt and Au form a band edge, spin–orbit coupling mixes them, which can brighten a weak or forbidden transition, though not one that parity forbids.", "The remaining notes are on the crystal's structure and ground state.", "The magnetic order is undecided, since the lowest states are too close to rank with confidence.", "The gap depends on the order: in r²SCAN and on the same k-points, another state, with opposed spins and no net moment, has a gap that is 0.06 eV wider.", "Without a U, the gap in r²SCAN of a compound with moments on an open d shell can be several times too narrow."]}, "run_times": {"this_property": ["HSE06 single point with band energies (16 atoms, 32 k-points, bands at 8 k-points, spin-polarised): 67 s on 16 vCPUs (AMD EPYC).", "r²SCAN single point with independent-particle optics, 2 runs (16 atoms, 192 k-points, spin-polarised): 64 s (1 k-point for the optics, 31 empty bands) and 10 min (59 empty bands) on 16 vCPUs (AMD EPYC).", "Together these used 3.3 vCPU-hours."]}}